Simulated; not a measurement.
{"material": "amorphous SiO₂/largely crystalline HfO₂ with an oxide layer of 75% Hg and 25% Ta", "family": "dipole layers between amorphous silica and largely crystalline hafnia", "design": {"dopant": "Hg", "codopant": "Ta", "share": 25}, "added_cations_1e14_per_cm2": {"Hg": 5.44, "Ta": 1.81}, "method": "Learned potentials made this structure. NEP89 quenched the two films, and PET-MAD relaxed them, and then, with every mass set to 25 u, melted the middle of the stack at 5000 K, held it at 3200 K for 4.5 ps, cooled it to 1400 K in 9 ps and then to 100 K, and relaxed it. r²SCAN at 500 eV (PAW, Γ point, dipole correction) then relaxed it for up to 12 steps, towards 0.12 eV/Å. Atoms tagged 0 stayed where the potentials put them, and those tagged 2 moved as one body. The undoped stacks' and crystalline oxides' values were calculated beforehand in the DFT code, with the same PAW files. A threshold shift is the vacuum step of a blank, which is the same stack with a layer of HfO₂, less this stack's.", "check_against_measurements": "This method missed its check: for six elements, differences between mean shifts were 0.32 V off, where 0.25 was allowed and predicting no change gives 0.44. That supports a large change's direction, and not its size. The other quantities are unchecked. No measured shift was compared for Hg.", "limits": "There is no silicon channel, gate metal or fixed charge, and the layer was put at the interface by hand. The potentials have no explicit long-range electrostatics. PET-MAD's energies favour large dipoles more than r²SCAN's do, so it probably exaggerates differences between layers. The slab's free faces can set its gap. The melt's height is fixed by an assumed volume for each oxide, which the added thickness mostly repeats.", "note": "This is one small glass. Its step scatters from glass to glass by 0.6 to 1.2 V, depending on the layer, so only the mean of many is a prediction. A state's shares are as the DFT code divides it among the atoms, and another division would give other shares.", "zero_of_the_shifts": "The blank only adds HfO₂ to HfO₂, which should shift nothing, yet its vacuum step lies 0.26 ± 0.05 V from that of the stack with no layer, for an unknown cause. So the zero of these shifts is unsure by about that much, and those from the blank were mostly more negative than the measured ones.", "r2SCAN": {"vacuum_step_hafnia_less_silica_eV": 0.583, "slab_gap_eV": 2.139, "highest_filled_state_shares": {"O": 0.95, "Si": 0.0, "Hf": 0.05, "Hg": 0.0, "Ta": 0.0}, "lowest_empty_state_shares": {"O": 0.5, "Si": 0.02, "Hf": 0.02, "Hg": 0.44, "Ta": 0.02}, "threshold_shift_V": -1.979, "largest_force_left_eV_per_angstrom": 0.531, "dopants": {"Hg": {"effective_coordination_number": 3.24, "oxygen_bond_angstrom": 2.31, "share_of_its_oxygens_on_Si": 0.13, "share_of_its_oxygens_on_Hf": 0.67}, "Ta": {"effective_coordination_number": 4.22, "oxygen_bond_angstrom": 1.885, "share_of_its_oxygens_on_Si": 0.44, "share_of_its_oxygens_on_Hf": 0.44}}, "Si_O_Si_bridges": 44, "oxygens_on_one_Si": 7, "O_O_bonds": 1}, "structure_from_the_learned_potentials": {"cell_angstrom": [10.5, 10.5, 29.0], "elements": "O O Si O Si O O O O O Si Si O O O O O O O Si O O Si O O O O O Si O O O O Si O Si O Si O O Si O O O Si O O O Si O Si Si Si Si Si O O O O O O O O O Si Si Si Si O Si O Si O O O Hf O O O O O O O Hf Hf O O O O O Hf Hf O O O O O O Hf Hf O O Hf O Hf O O Hf Hf O Hf Hf O O Hf O Hf O O Hf O O O O O O Hf O Hf O O Hf O O O Hf O Hf Hf O O Hf Hf O Hg Hg O O O Hg Ta O O O O O O O O Hg Hg Hg Ta", "tags": "1110110010000111110001001100101010111010100110110100000000110000011111112122121211122221112122111121111112211221122212222121222211221112112221121111111111111111111", "positions_angstrom": [[4.312, 3.167, 10.781], [0.033, 4.146, 9.63], [1.901, 0.607, 9.348], [2.556, 7.418, 8.588], [0.589, 3.053, 10.798], [7.734, 4.018, 12.309], [2.048, 0.667, 7.761], [3.734, 3.728, 5.827], [1.473, 9.589, 9.738], [0.396, 8.59, 7.543], [4.088, 7.032, 8.238], [5.14, 9.681, 6.708], [4.251, 5.845, 7.15], [1.926, 3.609, 11.486], [4.931, 0.423, 11.699], [0.514, 6.36, 12.426], [0.241, 7.262, 9.802], [7.477, 1.707, 16.301], [7.866, 5.01, 7.438], [4.957, 4.532, 6.512], [5.914, 10.472, 7.91], [8.224, 0.03, 9.106], [1.022, 4.642, 8.401], [4.654, 8.32, 7.448], [6.071, 1.631, 9.818], [6.393, 9.162, 10.227], [7.579, 8.41, 7.739], [7.849, 2.363, 8.178], [8.6, 2.65, 12.234], [9.134, 9.117, 5.666], [10.159, 3.018, 12.108], [1.551, 3.405, 7.489], [7.117, 4.351, 9.798], [1.189, 8.236, 8.891], [6.408, 9.32, 13.09], [10.237, 6.535, 11.135], [4.556, 8.146, 11.713], [7.139, 3.821, 8.258], [3.676, 5.616, 11.498], [9.204, 5.132, 5.295], [3.136, 4.314, 10.705], [6.347, 9.361, 5.633], [3.873, 10.435, 6.035], [2.456, 4.85, 9.293], [5.606, 9.432, 11.668], [7.524, 7.031, 5.552], [6.247, 6.077, 11.706], [0.844, 1.651, 10.02], [2.306, 0.413, 6.177], [3.388, 0.966, 9.809], [7.704, 5.474, 5.89], [7.001, 9.549, 8.733], [0.225, 5.644, 5.683], [2.143, 3.384, 5.947], [7.676, 8.526, 6.114], [5.615, 3.677, 7.729], [6.231, 4.824, 5.483], [2.024, 1.841, 5.444], [4.979, 6.693, 9.519], [8.388, 1.866, 10.856], [0.423, 7.21, 5.227], [0.58, 5.734, 7.277], [1.295, 9.807, 5.512], [1.266, 4.502, 5.118], [0.193, 8.676, 5.952], [4.847, 6.659, 11.13], [7.442, 5.135, 11.164], [7.64, 1.475, 9.509], [8.712, 6.12, 10.92], [4.055, 1.837, 15.02], [2.217, 2.645, 18.248], [4.657, 1.577, 10.56], [9.207, 6.953, 22.047], [2.115, 0.107, 18.034], [7.457, 9.706, 23.82], [5.71, 8.417, 23.441], [3.876, 0.333, 20.152], [2.212, 4.433, 21.857], [2.269, 7.961, 18.191], [3.961, 2.023, 23.879], [3.867, 1.123, 16.487], [5.67, 5.493, 18.165], [9.236, 5.524, 18.222], [9.214, 3.174, 23.445], [0.459, 0.589, 22.346], [5.715, 4.425, 21.86], [0.463, 2.023, 23.874], [5.675, 2.804, 18.131], [0.506, 0.337, 20.16], [7.437, 5.58, 20.145], [9.208, 8.418, 23.439], [9.196, 9.429, 19.737], [3.955, 9.707, 23.815], [7.459, 7.265, 23.867], [0.438, 3.075, 19.983], [1.445, 9.292, 15.378], [3.989, 5.608, 20.184], [9.207, 8.017, 18.198], [7.459, 5.834, 22.341], [7.463, 1.582, 18.48], [7.477, 0.33, 20.215], [7.442, 3.041, 19.946], [5.749, 9.41, 19.739], [9.206, 2.811, 18.172], [2.205, 9.391, 19.724], [3.956, 7.267, 23.867], [3.959, 4.462, 23.813], [2.206, 4.146, 19.708], [0.351, 1.618, 18.516], [0.455, 9.708, 23.811], [3.958, 5.836, 22.341], [7.461, 6.839, 18.466], [0.347, 6.883, 16.285], [7.463, 2.021, 23.882], [3.96, 0.589, 22.353], [0.461, 4.464, 23.808], [3.996, 6.854, 18.571], [5.713, 9.676, 21.862], [2.21, 6.956, 22.043], [5.714, 3.171, 23.447], [2.212, 1.703, 22.059], [9.168, 0.292, 18.273], [5.709, 6.949, 22.05], [7.472, 8.294, 19.967], [2.207, 9.679, 21.857], [9.212, 4.428, 21.857], [2.212, 3.175, 23.443], [5.712, 1.7, 22.066], [4.041, 1.604, 18.555], [3.985, 3.081, 20.004], [9.21, 1.704, 22.061], [7.461, 0.586, 22.354], [0.475, 5.586, 20.17], [4.373, 6.893, 15.749], [5.704, 7.992, 18.216], [2.208, 8.419, 23.436], [0.474, 8.299, 19.953], [5.719, 4.174, 19.726], [0.458, 5.838, 22.335], [7.464, 4.462, 23.815], [9.203, 9.679, 21.86], [9.199, 4.181, 19.728], [0.476, 6.828, 18.504], [0.46, 7.268, 23.863], [9.49, 8.382, 15.746], [5.582, 4.529, 15.975], [5.761, 0.304, 18.312], [7.943, 9.648, 15.253], [2.247, 5.483, 18.19], [5.524, 8.06, 14.527], [7.263, 0.785, 14.788], [7.558, 5.391, 15.78], [8.304, 1.707, 13.499], [3.963, 8.304, 20.015], [2.668, 1.255, 14.405], [5.441, 1.272, 14.405], [3.94, 3.464, 15.112], [7.476, 6.75, 16.283], [0.458, 1.399, 16.365], [2.309, 7.046, 15.597], [1.638, 3.936, 15.375], [9.665, 4.621, 15.88], [1.935, 0.379, 16.057]]}, "structure_after_r2SCAN": {"cell_angstrom": [10.5, 10.5, 29.0], "elements": "O O Si O Si O O O O O Si Si O O O O O O O Si O O Si O O O O O Si O O O O Si O Si O Si O O Si O O O Si O O O Si O Si Si Si Si Si O O O O O O O O O Si Si Si Si O Si O Si O O O Hf O O O O O O O Hf Hf O O O O O Hf Hf O O O O O O Hf Hf O O Hf O Hf O O Hf Hf O Hf Hf O O Hf O Hf O O Hf O O O O O O Hf O Hf O O Hf O O O Hf O Hf Hf O O Hf Hf O Hg Hg O O O Hg Ta O O O O O O O O Hg Hg Hg Ta", "tags": "1110110010000111110001001100101010111010100110110100000000110000011111112122121211122221112122111121111112211221122212222121222211221112112221121111111111111111111", "positions_angstrom": [[4.332, 3.167, 10.725], [0.061, 4.112, 9.617], [1.98, 0.61, 9.348], [2.556, 7.418, 8.588], [0.645, 3.06, 10.811], [7.758, 3.922, 12.272], [2.048, 0.667, 7.761], [3.734, 3.728, 5.827], [1.535, 9.589, 9.725], [0.396, 8.59, 7.543], [4.088, 7.032, 8.238], [5.14, 9.681, 6.708], [4.251, 5.845, 7.15], [1.958, 3.694, 11.479], [4.734, 0.331, 11.566], [0.6, 6.642, 12.472], [0.219, 7.284, 9.796], [7.316, 1.964, 15.708], [7.866, 5.01, 7.438], [4.957, 4.532, 6.512], [5.914, 10.472, 7.91], [8.243, 0.008, 9.103], [1.022, 4.642, 8.401], [4.654, 8.32, 7.448], [6.2, 1.611, 9.987], [6.381, 9.143, 10.19], [7.579, 8.41, 7.739], [7.849, 2.363, 8.178], [8.707, 2.61, 12.135], [9.134, 9.117, 5.666], [10.249, 3.049, 12.154], [1.551, 3.405, 7.489], [7.157, 4.378, 9.779], [1.189, 8.236, 8.891], [6.486, 9.575, 12.967], [10.27, 6.642, 11.199], [4.644, 8.117, 11.768], [7.139, 3.821, 8.258], [3.721, 5.624, 11.478], [9.204, 5.132, 5.295], [3.175, 4.338, 10.672], [6.347, 9.361, 5.633], [3.873, 10.435, 6.035], [2.472, 4.873, 9.264], [5.6, 9.456, 11.637], [7.524, 7.031, 5.552], [6.306, 6.048, 11.672], [0.973, 1.651, 10.075], [2.306, 0.413, 6.177], [3.498, 1.037, 9.595], [7.704, 5.474, 5.89], [7.001, 9.549, 8.733], [0.225, 5.644, 5.683], [2.143, 3.384, 5.947], [7.676, 8.526, 6.114], [5.615, 3.677, 7.729], [6.231, 4.824, 5.483], [2.024, 1.841, 5.444], [4.99, 6.712, 9.514], [8.674, 2.02, 10.639], [0.423, 7.21, 5.227], [0.58, 5.734, 7.277], [1.295, 9.807, 5.512], [1.266, 4.502, 5.118], [0.193, 8.676, 5.952], [4.907, 6.656, 11.136], [7.498, 5.094, 11.178], [7.724, 1.472, 9.5], [8.804, 6.056, 11.02], [3.92, 2.074, 14.392], [2.121, 2.919, 17.604], [4.682, 1.574, 10.52], [9.096, 7.237, 21.387], [1.904, 0.36, 17.345], [7.347, 9.99, 23.16], [5.599, 8.701, 22.78], [3.741, 0.601, 19.475], [2.101, 4.717, 21.197], [2.122, 8.245, 17.52], [3.85, 2.307, 23.219], [3.702, 1.36, 15.849], [5.62, 5.767, 17.521], [9.106, 5.787, 17.586], [9.103, 3.458, 22.785], [0.348, 0.873, 21.686], [5.604, 4.709, 21.2], [0.352, 2.307, 23.214], [5.553, 3.1, 17.473], [0.4, 0.608, 19.504], [7.329, 5.854, 19.508], [9.097, 8.702, 22.779], [9.086, 9.708, 19.094], [3.844, 9.991, 23.155], [7.348, 7.549, 23.207], [0.331, 3.338, 19.327], [1.154, 9.569, 14.694], [3.886, 5.876, 19.49], [9.091, 8.294, 17.566], [7.348, 6.118, 21.68], [7.366, 1.859, 17.853], [7.367, 0.6, 19.546], [7.326, 3.316, 19.298], [5.629, 9.682, 19.071], [9.099, 3.092, 17.516], [2.082, 9.659, 19.065], [3.846, 7.551, 23.206], [3.848, 4.746, 23.152], [2.106, 4.423, 19.064], [0.254, 1.891, 17.868], [0.344, 9.992, 23.151], [3.847, 6.12, 21.68], [7.364, 7.101, 17.858], [0.144, 7.114, 15.645], [7.352, 2.305, 23.221], [3.849, 0.873, 21.692], [0.35, 4.748, 23.148], [3.869, 7.127, 17.82], [5.602, 9.96, 21.202], [2.099, 7.24, 21.382], [5.603, 3.455, 22.787], [2.101, 1.987, 21.398], [9.073, 0.569, 17.62], [5.598, 7.233, 21.39], [7.348, 8.565, 19.322], [2.096, 9.963, 21.197], [9.101, 4.712, 21.197], [2.101, 3.459, 22.783], [5.602, 1.984, 21.405], [3.937, 1.89, 17.911], [3.886, 3.339, 19.367], [9.099, 1.988, 21.401], [7.35, 0.87, 21.694], [0.363, 5.848, 19.512], [4.076, 7.094, 15.555], [5.63, 8.292, 17.494], [2.097, 8.703, 22.776], [0.357, 8.565, 19.311], [5.6, 4.46, 19.099], [0.348, 6.122, 21.675], [7.353, 4.746, 23.155], [9.092, 9.963, 21.2], [9.092, 4.448, 19.091], [0.363, 7.096, 17.862], [0.349, 7.552, 23.202], [9.354, 8.73, 15.208], [5.438, 4.678, 15.498], [5.641, 0.589, 17.652], [7.474, 9.75, 15.317], [2.116, 5.747, 17.536], [5.731, 8.284, 14.874], [7.037, 0.808, 14.368], [7.452, 5.544, 15.132], [8.333, 1.442, 13.153], [3.862, 8.579, 19.286], [2.576, 1.444, 13.727], [5.358, 1.576, 13.832], [3.812, 3.704, 14.471], [7.412, 6.902, 15.649], [0.343, 1.724, 15.679], [2.086, 7.305, 14.961], [1.555, 4.211, 14.852], [9.546, 4.815, 15.33], [1.757, 0.634, 15.378]]}, "run_times": ["melt and quench of 2 cells with the learned potential PET-MAD, 64 runs (163 atoms): 2,090 to 4,747 s each on 4 vCPUs (AMD EPYC, Intel Xeon).", "r²SCAN relaxation, 121 runs (163 atoms): 178 to 1,068 s each on 16 vCPUs (AMD EPYC, Intel Xeon).", "HSE06 single point, 3 runs (163 atoms): 569 to 988 s each on 16 vCPUs (AMD EPYC, Intel Xeon)."]}